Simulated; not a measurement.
{"formula": "WSeS", "space_group": "P-6m2", "property": "point defect", "of": {"defect": "N on Se's site"}, "method": {"name": "HSE06 supercell at one k-point, with the atoms held where r²SCAN+rVV10 left them after a search in PBEsol, and corrected for its size", "program": "VASP 6.6.1, with our DFT code for the band gap and the permittivities, and pydefect 0.10.1 for the correction", "known_error": "Only two deep acceptors' levels were checked, which were 0.06 and 0.13 eV deeper than measured."}, "notes": ["Charges from +1 to −1 were calculated, in a supercell of 54 atoms whose images lie 9.7 Å apart. There, at one mean-value k-point, away from Γ, VASP relaxed eight defect structures with PBEsol, and then, with r²SCAN+rVV10, the best at each charge that the defect held. A relaxation stops, often at its first step in the second functional, once it is predicted to gain under 4 meV more in the first or 8 meV in the second, and that gain is counted. One that runs out of steps may have up to 50 meV left. The size correction (after Kumagai and Oba) uses a static permittivity of 6.0 to 14.1 by axis.", "Only the nearest neighbours are listed, so longer bonds may be left out.", "The remaining notes are on the crystal's structure and ground state.", "With spin–orbit coupling a gap in r²SCAN+rVV10 is usually too narrow, so it needn't be nearer the real one than the gap without."], "caution": "Some of these results are doubtful; see the notes after them.", "values": {"host_band_gap_eV": 1.18, "stable_charges": [0, -1], "transition_levels": [{"charges": "0/-1", "above_valence_band_eV": null, "below_conduction_band_eV": null}]}, "structure": {"cell": {"a": 3.232, "c": 12.826}, "sites": [["W", "1a", 0, 0, 0], ["W", "1d", "1/3", "2/3", 0.5], ["Se", "2g", 0, 0, 0.3682], ["S", "2h", "1/3", "2/3", 0.1203]], "relaxed_in": "r²SCAN+rVV10", "starting_structure": "a calculated one from the Alexandria database"}, "ground_state": {"method": "r²SCAN+rVV10", "program": "our DFT code", "energy_above_hull_meV_per_atom": 13, "magnetic_order": "none"}, "notes_on_the_results": {"notes": ["VASP then ran HSE06 on two of the defect's structures and on the perfect cell, with the atoms held. Those are the states that were stable in r²SCAN or might become so, and the hybrid hasn't tested any other charge. The valence-band top is the perfect cell's highest level, moved by r²SCAN's step from its k-point to the true top, and the gap of 1.2 eV is HSE06's by our DFT code. These values leave out spin–orbit coupling, which narrows the ground state's gap by 0.11 eV.", "A carrier that is widely spread in r²SCAN isn't shown to be localised in the hybrid. In so small a cell its exchange with itself and the size correction then make its level too deep, so that isn't settled. In our tests such acceptors came out 0.15 to 0.35 eV deeper than measured.", "As the Fermi level rises through the gap, the defect's charge goes from 0 to −1. (0/−1) isn't settled, and came out 0.77 eV above the valence-band top and 0.40 eV below the conduction-band bottom. No positive state was found to be stable in the gap.", "Counting from the valence-band top, the study from r²SCAN+rVV10's energies, in the same gap, has (0/−1) at 0.48 eV.", "At a charge of −1, it has 3 W at 2.01 Å, where Se had 3 W at 2.52 Å, and lies 0.7 Å off the site. At a charge of 0, with one unpaired electron and 67% of the atoms' spin on one N and two W, it has 3 W at 2.00 Å, where Se had 3 W at 2.52 Å, and lies 0.7 Å off the site.", "The remaining notes are on the crystal's structure and ground state.", "The crystal's relaxation began in space group P3m1 with 6 atoms in the primitive cell, and ended within 0.03 Å of the higher symmetry of space group P-6m2.", "At its size, the gap in r²SCAN+rVV10 is typically 20 to 40% too narrow, by our tests, and can be under half the real one."]}, "run_times": {"this_property": ["Our DFT code, r²SCAN single point, 2 runs (6 atoms): 5 s (98 k-points) and 6 s (432 k-points) on 4 vCPUs (AMD EPYC).", "Our DFT code, r²SCAN single point with band energies, 3 runs (6 atoms): from 6 s (243 k-points, bands at 4 k-points) to 14 s (300 k-points, bands at 124 k-points) on 4 vCPUs (AMD EPYC), summing to 28 s.", "Our DFT code, HSE06 single point with band energies (6 atoms, 243 k-points, bands at 1 k-point): 45 s on 16 vCPUs (AMD EPYC).", "Our DFT code, HSE06 single point (6 atoms, 243 k-points): 25 s on 16 vCPUs (AMD EPYC).", "Our DFT code, r²SCAN DFPT Γ-point phonons, permittivity and Born charges with their ground state (6 atoms, 300 k-points, further k-points of its own for the field's response): 20 s on 16 vCPUs (AMD EPYC).", "pydefect, finite-size charge corrections, 12 runs: 2 to 3 s each on 4 vCPUs, summing to 31 s.", "Its runs, timed or not, include those on the perfect crystal, and the semilocal search for the defect's structures."]}}